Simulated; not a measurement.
{"formula": "HoRu3B2", "space_group": "P6/mmm", "property": "Bader charges", "method": {"name": "r²SCAN, with Bader's analysis of the density", "program": "our DFT code", "known_error": "In our tests on ten compounds of lanthanides with 4f in the core, our DFT code's charge on the lanthanide was 0.03 to 0.08 e higher than VASP's, and no other element's differed by more."}, "notes": ["A Bader charge is not an oxidation state: in a salt it's usually smaller, and in an alloy it also counts how the atoms share the space.", "Our own script averages the atoms' charges, and gives any maximum of the density on a bond between two like atoms of a non-metal or metalloid to those atoms.", "Electrons between the atoms, as in an electride, count as an atom's unless the density has a maximum there.", "The remaining notes are on the crystal's structure and ground state.", "Ho is calculated as trivalent, with its 4f electrons held in the core, so their moment and levels are left out. Its PAW file is pslibrary's, regenerated with an added f projector that was set by agreement with VASP."], "structure": {"cell": {"a": 5.461, "c": 3.014}, "sites": [["Ho", "1a", 0, 0, 0], ["Ru", "3g", 0.5, 0, 0.5], ["B", "2c", "1/3", "2/3", 0]], "relaxed_in": "r²SCAN", "starting_structure": "a measured one from the Crystallography Open Database"}, "values": {"mean_charges_e": {"Ho": 1.59, "Ru": -0.33, "B": -0.3}, "mean_basin_volumes_Å3": {"Ho": 14.7, "Ru": 15.8, "B": 7.9}}, "ground_state": {"method": "r²SCAN", "program": "our DFT code", "energy_above_hull_meV_per_atom": 0, "magnetic_order_without_4f_moments": "none"}, "run_times": {"this_property": ["Our DFT code, r²SCAN single point with Bader charges (6 atoms, 1,296 k-points): 21 s on 4 vCPUs (AMD EPYC)."]}}